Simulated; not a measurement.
{"formula": "Na2CuZnF8", "space_group": "Cmmm", "property": "electric field gradients and quadrupole couplings", "method": {"name": "r²SCAN", "program": "dft", "known_error": "In our tests on 74 crystals, none a known magnet or with a U, 83 quadrupole couplings lay typically 10% from the measured ones, but small ones can be far off, and in four salts with nearly degenerate d orbitals Fe's Mössbauer splittings were mostly 1.6 to 3 times too large."}, "notes": ["The gradients are for atoms at rest. Vzz is the tensor's principal value of largest size. A coupling is the size of eQVzz/h, for the isotope's tabulated quadrupole moment Q (Stone, IAEA, INDC(NDS)-0833, 2021). A site's number counts its element's sites in the structure's order.", "The gradients are those of the magnetic state, whose order, uneven filling of the orbitals or slight distortion can give a site a gradient or an asymmetry that the structure's symmetry forbids. Where it makes a site's atoms differ, the largest is given. An NQR line leaves out the hyperfine field of that order, which would split it.", "The remaining notes are on the crystal's structure and ground state.", "Without a U, r²SCAN can turn an insulating oxide or halide with moments into a metal.", "r²SCAN can give a metal moments that are too large, or that the real one lacks, and can choose the wrong order."], "caution": "Some of these results are doubtful; see the notes after them.", "values": {"sites": {"Na": {"Vzz_1e21_V_per_m2": -0.84, "asymmetry": 0.18, "isotope": "23Na", "quadrupole_coupling_size_MHz": 2.12, "highest_NQR_line_MHz": 1.07}, "Cu": {"Vzz_1e21_V_per_m2": -0.98, "asymmetry": 0.91, "Vzz_axis": "along a (towards a neighbouring F)", "isotope": "63Cu", "quadrupole_coupling_size_MHz": 5.24, "highest_NQR_line_MHz": 2.96}, "Zn": {"Vzz_1e21_V_per_m2": 2.03, "asymmetry": 0.93, "isotope": "67Zn", "quadrupole_coupling_size_MHz": 5.98, "highest_NQR_line_MHz": 1.6}, "F1": {"Vzz_1e21_V_per_m2": 20.4, "asymmetry": 0.04}, "F2": {"Vzz_1e21_V_per_m2": 16.4, "asymmetry": 0.02}, "F3": {"Vzz_1e21_V_per_m2": 14.2, "asymmetry": 0.75}}}, "structure": {"cell": {"a": 6.762, "b": 7.089, "c": 6.234}, "sites": [["Na", "4k", 0, 0, 0.2477], ["Cu", "2b", 0.5, 0, 0], ["Zn", "2c", 0.5, 0, 0.5], ["F", "4g", 0.2329, 0, 0], ["F", "4h", 0.2289, 0, 0.5], ["F", "8n", 0, 0.325, 0.232]], "relaxed_in": "r²SCAN", "starting_structure": "a calculated one from the Alexandria database"}, "ground_state": {"method": "r²SCAN", "program": "dft", "energy_above_hull_meV_per_atom": 48, "magnetic_order": "ferromagnetic", "kind_of_order_is_decided_in_this_method": false}, "notes_on_the_results": {"notes": ["By Löwdin's projections, Cu's d orbitals hold 8.74 electrons, and dxy + dx²−y² − (dxz + dyz)/2 − dz² is +0.08, with z along the axis of Vzz. These counts move charge from anions to cations, so they compare only between sites with like neighbours, and to about 0.03 electron. A positive imbalance makes Vzz more positive, but uneven p orbitals, which aren't counted, often outweigh it.", "At Na, Zn, F1, F2 and F3, a coarser mesh of k-points may change the gradient by up to a quarter, or by 0.04 × 10²¹ V/m² where it is small.", "Where the asymmetry is near 1, Vzz's sign and axis say little.", "The remaining notes are on the crystal's structure and ground state.", "The crystal's relaxation began in space group C2/m with 12 atoms in the primitive cell, and ended within 0.03 Å of the higher symmetry of space group Cmmm.", "The magnetic order is undecided, since the lowest states are too close to rank with confidence.", "The ground state's Fermi level lies about 0.2 eV below a gap of about 1.1 eV, with 1 hole between them for every 12 atoms."]}, "run_times": {"this_property": ["r²SCAN single point with electric field gradients, 2 runs (12 atoms, spin-polarised): 68 s (600 k-points) and 75 s (1,210 k-points) on 16 vCPUs (Intel Xeon).", "r²SCAN single point (12 atoms, 640 k-points, spin-polarised): 53 s on 16 vCPUs (Intel Xeon).", "Together these used 52 vCPU-minutes."]}}